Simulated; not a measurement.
{"formula": "HfZrS4", "space_group": "C2/m", "property": "effective masses", "method": {"name": "r²SCAN+rVV10 without spin–orbit coupling or phonons, as the bare bands' conductivity masses, averaged over each edge's carriers at 300 K", "program": "The DFT code and BoltzTraP2 26.3.1", "known_error": "In our tests against HSE06 with spin–orbit coupling, r²SCAN's mean masses were 8% off for the electrons of 12 semiconductors and 13% off for the holes of nine, which were mostly too light."}, "notes": ["The layers lie in the bc plane.", "A carrier's mass is the harmonic mean over directions.", "The distance to the next band is the least at one k-point, among the states within 0.1 eV of the edge.", "Coordinates of k are in the reciprocal axes of the conventional cell.", "The remaining notes are on the crystal's structure and ground state.", "The gap in r²SCAN+rVV10 is typically 20 to 30% too narrow, by our tests."], "values": {"electron_mass_mₑ": 0.52, "electron_masses_by_direction_mₑ": {"along b": 0.4, "at 6° from c": 0.47, "at 6° from the normal to the bc plane": 0.85}, "electron_mass_within_layers_mₑ": 0.44, "electron_density_of_states_mass_mₑ": 1.2, "effective_density_of_conduction_states_at_300_K_per_cm3": 3.5e+19, "conduction_bottom_at": "zone-boundary point k = (1, 0, 0)", "distance_to_the_next_conduction_band_eV": 0.32, "hole_mass_mₑ": 0.88, "hole_masses_by_direction_mₑ": {"normal to the bc plane": 0.42, "along c": 1.9, "along b": 1.9}, "hole_mass_within_layers_mₑ": 1.9, "hole_density_of_states_mass_mₑ": 3.0, "effective_density_of_valence_states_at_300_K_per_cm3": 1.3e+20, "valence_top_at": "near k = (0.07, 0.07, −0.2)", "distance_to_the_next_valence_band_eV": 0.02}, "structure": {"cell": {"a": 12.184, "b": 3.655, "c": 6.333, "beta": 99.98}, "sites": [["Hf", "2a", 0, 0, 0], ["Zr", "2d", 0, 0.5, 0.5], ["S", "4i", 0.1201, 0, 0.3706], ["S", "4i", 0.3804, 0, 0.1241]], "relaxed_in": "r²SCAN+rVV10", "starting_structure": "a calculated one from the Alexandria database"}, "ground_state": {"method": "r²SCAN+rVV10", "program": "dft", "energy_above_hull_meV_per_atom": 8, "magnetic_order": "none"}, "run_times": {"this_property": ["r²SCAN+rVV10 single point with band energies, 2 runs (6 atoms, 80 k-points): 6 s (bands at 1 k-point) and 11 s (bands at 121 k-points) on 4 vCPUs (AMD EPYC).", "r²SCAN+rVV10 single point with band energies, 4 runs (6 atoms, 80 k-points): from 9 s (bands at 293 k-points) to 9 s (bands at 320 k-points) on 16 vCPUs (AMD EPYC), summing to 36 s.", "BoltzTraP2, band interpolation and Boltzmann transport (6 atoms, 5 bands, 625 irreducible k-points): 7 s on 4 vCPUs (AMD EPYC).", "Together these used 11 vCPU-minutes."]}}